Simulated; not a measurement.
{"formula": "KLi2NpBr6", "space_group": "R3", "property": "effective masses", "method": {"name": "r²SCAN+rVV10 without spin–orbit coupling or phonons, as the bare bands' conductivity masses, averaged over each edge's carriers at 300 K", "program": "The DFT code and BoltzTraP2 26.3.1"}, "notes": ["A carrier's mass is the harmonic mean over directions.", "The distance to the next band is the least at one k-point, among the states within 0.1 eV of the edge.", "A density-of-states mass is that of one band with both spins which would hold as many carriers.", "The moments are held in their order, which a real crystal may have lost at 300 K. Another order, even of nearly the same energy, can halve or double a heavy mass.", "Values are capped at 50 mₑ. A heavier mass is only rough, and the interpolation's noise can make it far too light.", "In reality an actinide's 5f bands are much changed by spin–orbit coupling and by correlation, which are left out, so the figures for any edge that is made of them are only a rough guide.", "Coordinates of k are in the reciprocal axes of the conventional cell.", "The remaining notes are on the crystal's structure and ground state.", "A partly filled 5f shell has several states in r²SCAN, and a calculation can end in one that is up to 0.1 eV per atom above the lowest, with another gap and another ranking of the magnetic orders.", "The ground state's moments on neptunium are the spins alone, without the orbital moments that spin–orbit coupling brings. The real moments on neptunium, and their order, may be quite different, or they may vanish.", "r²SCAN puts the filled 5f levels of neptunium too high and the empty ones too low, so the real gap may be much wider than r²SCAN's, as it was by 1.5 to 2 eV in our tests of three dioxides.", "r²SCAN+rVV10 can choose the wrong magnetic order, or give one to a crystal that really has none."], "caution": "Some of these results are doubtful; see the notes after them.", "structure": {"cell": {"a": 7.234, "c": 19.383}, "sites": [["K", "3a", 0, 0, 0], ["Li", "3a", 0, 0, 0.2118], ["Li", "3a", 0, 0, 0.7169], ["Np", "3a", 0, 0, 0.5205], ["Br", "9b", -0.0001, 0.3646, 0.4576], ["Br", "9b", 0.0868, 0.7481, 0.2891]], "relaxed_in": "r²SCAN+rVV10", "starting_structure": "a calculated one from the Alexandria database"}, "values": {"electron_mass_mₑ": "over 50", "electron_masses_by_direction_mₑ": {"in the ab plane": "over 50", "along c": "over 50"}, "electron_density_of_states_mass_mₑ": 24, "effective_density_of_conduction_states_at_300_K_per_cm3": 3e+21, "conduction_bottom_at": "zone-boundary point k = (0, 0.5, 1)", "distance_to_the_next_conduction_band_of_its_spin_eV": 0.07, "distance_to_the_conduction_bottom_of_the_other_spin_eV": 0.79, "hole_mass_mₑ": "over 50", "hole_masses_by_direction_mₑ": {"in the ab plane": "over 50", "along c": "over 50"}, "hole_density_of_states_mass_mₑ": 22, "effective_density_of_valence_states_at_300_K_per_cm3": 2.6e+21, "valence_top_at": "Γ", "distance_to_the_next_valence_band_of_its_spin_eV": 0.08, "distance_to_the_valence_top_of_the_other_spin_eV": 1.83}, "ground_state": {"method": "r²SCAN+rVV10", "program": "dft", "energy_above_hull_meV_per_atom": 61, "magnetic_order": "ferromagnetic", "kind_of_order_is_decided_in_this_method": false}, "notes_on_the_results": {"notes": ["The conduction band comes within 0.02 eV of its bottom at Γ too.", "Electrons, whose edge lies at the zone-boundary point k = (0, 0.5, 1): 440 mₑ in the ab plane and 790 along c, with a harmonic mean of 520. Their band comes within 0.02 eV of that edge at Γ, where the gap counts as direct. Their density-of-states mass, that of one band with both spins which would hold as many carriers as all their valleys do, is 24.2 mₑ. At the edge's own wavevector, the next band of its spin lies 0.08 eV higher. Among the states within 0.1 eV of the edge, that vertical distance falls to about 0.07 eV. The other spin's edge lies about 0.79 eV higher.", "Holes, whose edge lies at Γ: 810 mₑ in the ab plane and 390 along c, with a harmonic mean of 600. Their density-of-states mass, that of one band with both spins which would hold as many carriers as all their valleys do, is 22.1 mₑ. At the edge's own wavevector, the next band of its spin lies 0.10 eV lower. Among the states within 0.1 eV of the edge, that vertical distance falls to about 0.08 eV. The other spin's edge lies about 1.83 eV lower.", "The gap of these bands, 1.97 eV, is well under HSE06's, 3.84, so their edges may be other states than the real ones, or have other shapes.", "A check of the slopes at some points suggests that the interpolation makes the holes about 8% too heavy.", "The remaining notes are on the crystal's structure and ground state.", "The magnetic order is undecided, since the lowest states are too close to rank with confidence."], "on_the_method": {"known_error": "We have no test on magnets or on bands as narrow as its electrons' and holes', whose masses depend strongly on the functional, and whose real carriers often hop as small polarons."}}, "run_times": {"this_property": ["r²SCAN+rVV10 single point with band energies, 5 runs (10 atoms, 256 k-points, spin-polarised): from 2.2 min (bands at 40 k-points) to 3.5 min (bands at 320 k-points) on 16 vCPUs (Intel Xeon), summing to 13 min.", "BoltzTraP2, band interpolation and Boltzmann transport (10 atoms, 7 bands, 40 irreducible k-points): 6 s on 4 vCPUs (AMD EPYC).", "Together these used 3.6 vCPU-hours."]}}